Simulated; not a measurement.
{"formula": "BaCa2F", "space_group": "Fd-3m", "property": "Bader charges", "method": {"name": "r²SCAN+rVV10, with Bader's analysis of the density", "program": "our DFT code", "known_error": "In our tests on over 100 crystals, our DFT code's and VASP's mean charges of an element differed by 0.01 e in the median, and by about 0.3 e at most, in perchlorates, where our DFT code's match a calculation with all the electrons."}, "notes": ["A Bader charge is not an oxidation state: in a salt it's usually smaller, and in an alloy it also counts how the atoms share the space.", "Our own script averages the atoms' charges, and gives any maximum of the density on a bond between two like atoms of a non-metal or metalloid to those atoms.", "Electrons between the atoms, as in an electride, count as an atom's unless the density has a maximum there."], "values": {"mean_charges_e": {"Ba": 0.81, "Ca": 0.1, "F": -1.0}, "mean_basin_volumes_Å3": {"Ba": 43.8, "Ca": 46.2, "F": 16.5}}, "structure": {"origin_choice": 2, "cell": {"a": 10.689}, "sites": [["Ba", "8a", 0.125, 0.125, 0.125], ["Ca", "16d", 0.5, 0.5, 0.5], ["F", "8b", 0.375, 0.375, 0.375]], "relaxed_in": "r²SCAN+rVV10", "starting_structure": "a calculated one from the Alexandria database"}, "ground_state": {"method": "r²SCAN+rVV10", "program": "our DFT code", "energy_above_hull_meV_per_atom": 80, "magnetic_order": "none"}, "run_times": {"this_property": ["Our DFT code, r²SCAN+rVV10 single point with Bader charges (8 atoms, 7×7×7 k-mesh): 27 s on 4 vCPUs (Intel Xeon)."]}}